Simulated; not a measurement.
{"formula": "MgCd7Te8", "space_group": "F-43m", "property": "point defect", "of": {"defect": "Cd on Mg's site"}, "method": {"name": "HSE06 supercell at one k-point, with the atoms held where r²SCAN+rVV10 left them after a search in PBEsol, and corrected for its size", "program": "VASP 6.6.1, with our DFT code for the band gap and the permittivities, and pydefect 0.10.1 for the correction", "known_error": "This sort of defect wasn't checked systematically, but donors' levels deeper than 0.1 eV were 0.3 eV from measured ones on average, and anion vacancies' 0.5 eV."}, "notes": ["Charges from +2 to −2 were calculated, in a supercell of 64 atoms whose images lie 13.0 Å apart. There, at one mean-value k-point, away from Γ, VASP relaxed 14 defect structures with PBEsol, and then, with r²SCAN+rVV10, the best at each charge that the defect held. A relaxation stops, often at its first step in the second functional, once it is predicted to gain under 4 meV more in the first or 8 meV in the second, and that gain is counted. One that runs out of steps may have up to 50 meV left. The size correction (after Kumagai and Oba) uses a static permittivity of 9.9.", "An electron that might trap itself beside it wasn't sought. Only the nearest neighbours are listed, so longer bonds may be left out.", "The remaining notes are on the crystal's structure and ground state.", "The gap in r²SCAN+rVV10 is typically 20 to 30% too narrow, by our tests.", "With spin–orbit coupling a gap in r²SCAN+rVV10 is usually too narrow, so it needn't be nearer the real one than the gap without."], "caution": "The crystal's structure or ground state is in some doubt; see the notes after the results.", "structure": {"cell": {"a": 13.013}, "sites": [["Mg", "4a", 0, 0, 0], ["Cd", "4b", 0.5, 0.5, 0.5], ["Cd", "24g", 0.0007, 0.25, 0.25], ["Te", "16e", 0.1236, 0.1236, 0.1236], ["Te", "16e", 0.625, 0.625, 0.625]], "relaxed_in": "r²SCAN+rVV10", "starting_structure": "an ordered model of a disordered alloy, made by putting other elements into a structure from the Materials Project or the Crystallography Open Database and relaxing it with the learned potential PET-OMat"}, "values": {"host_band_gap_eV": 1.76, "stable_charges": [0], "transition_levels": []}, "ground_state": {"method": "r²SCAN+rVV10", "program": "our DFT code", "energy_above_hull_meV_per_atom": 1, "magnetic_order": "none"}, "notes_on_the_results": {"notes": ["VASP then ran HSE06 on one of the defect's structures and on the perfect cell, with the atoms held. Those are the states that were stable in r²SCAN or might become so, and the hybrid hasn't tested any other charge. The valence-band top is the perfect cell's highest level, moved by r²SCAN's step from its k-point to the true top, and the gap of 1.8 eV is HSE06's by our DFT code. These values leave out spin–orbit coupling, which narrows the ground state's gap by 0.26 eV.", "The defect is neutral at every Fermi level, with no level found in the gap. No positive state was found to be stable in the gap. No negative state was found to be stable in the gap.", "Counting from the valence-band top, the study from r²SCAN+rVV10's energies, in the same gap, has no level in the gap.", "At a charge of 0, it has 4 Te at 2.83 Å, where Mg had 4 Te at 2.79 Å.", "The remaining notes are on the crystal's structure and ground state.", "The ground state's band edges weren't searched for again with spin–orbit coupling, so its gap with that may be too wide."]}, "run_times": {"this_property": ["Our DFT code, r²SCAN single point, 2 runs (16 atoms): 9 s (16 k-points) and 15 s (4×4×4 k-mesh) on 4 vCPUs (AMD EPYC).", "Our DFT code, r²SCAN single point with band energies, 3 runs (16 atoms): from 10 s (16 k-points, bands at 2 k-points) to 31 s (16 k-points, bands at 22 k-points) on 4 vCPUs, summing to 62 s.", "Our DFT code, HSE06 single point (16 atoms, 3×3×3 k-mesh): 90 s on 16 vCPUs (AMD EPYC).", "Our DFT code, r²SCAN DFPT Γ-point phonons, permittivity and Born charges with their ground state (16 atoms, 4×4×4 k-mesh, 4×4×4 k-mesh for the density and further k-points of its own for the field's response): 2.1 min on 16 vCPUs (AMD EPYC).", "pydefect, finite-size charge corrections, 13 runs: 2 to 3 s each on 4 vCPUs (AMD EPYC), summing to 31 s.", "Its runs, timed or not, include those on the perfect crystal, and the semilocal search for the defect's structures."]}}